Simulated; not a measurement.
{"formula": "Mg14TiVO16", "space_group": "P4/mmm", "property": "band gap", "method": {"name": "HSE06, without phonons or spin–orbit coupling", "program": "dft", "known_error": "In our tests on seven magnetic oxides of Ti or V, HSE06's gap was 0.9 to 2.2 eV wider than the measured one."}, "notes": ["HSE06 can hold up moments and open a false gap in a compound that is really a metal, as many with one d electron or a mixed valence are.", "The remaining notes are on the crystal's structure and ground state.", "r²SCAN+U can choose the wrong magnetic order, or give one to a crystal that really has none."], "caution": "The crystal's structure or ground state is in some doubt; see the notes after the results.", "structure": {"cell": {"a": 8.469, "c": 4.233}, "sites": [["Mg", "2e", 0, 0.5, 0.5], ["Mg", "4k", 0.2506, 0.2506, 0.5], ["Mg", "4l", 0.253, 0, 0], ["Mg", "4n", 0.2494, 0.5, 0], ["Ti", "1b", 0, 0, 0.5], ["V", "1d", 0.5, 0.5, 0.5], ["O", "1a", 0, 0, 0], ["O", "1c", 0.5, 0.5, 0], ["O", "2f", 0, 0.5, 0], ["O", "4j", 0.25, 0.25, 0], ["O", "4m", 0.2575, 0, 0.5], ["O", "4o", 0.2463, 0.5, 0.5]], "relaxed_in": "r²SCAN+U (U = 1.4 eV on Ti and 1 eV on V)", "starting_structure": "a calculated one from the Materials Project"}, "values": {"band_gap_eV": 1.79, "gap_type": null, "least_direct_gap_eV": null, "sizes_of_the_largest_moments_within_atomic_spheres_μB": {"V": 2.2, "Ti": 1.29}}, "ground_state": {"method": "r²SCAN+U", "program": "dft", "energy_above_hull_meV_per_atom": 49, "band_gap_eV": 1.45, "magnetic_order": "antiferromagnetic"}, "notes_on_the_results": {"notes": ["Whether the gap is direct is left open, since the calculated cell, of 64 atoms, is nearly 32 copies of a smaller one, whose bands it folds together.", "The remaining notes are on the crystal's structure and ground state.", "The lowest calculated mixture of competing phases rests on the fitted energy of V, with which that metal's compounds are usually off by 0.1 eV for each of its atoms, and seldom by over 0.3. Alloys and other metal-rich compounds of V are left out in r²SCAN+U, and one of them might lower the mixture."]}, "run_times": {"this_property": ["HSE06 single point with band energies, 2 runs (64 atoms, 12 k-points, bands at 4 k-points, spin-polarised): 2.6 to 2.9 min each on 32 vCPUs (Intel Xeon).", "PBEsol+U single point, 2 runs (64 atoms, 4 k-points, spin-polarised): 23 to 33 s each on 4 vCPUs (Intel Xeon).", "PBEsol+U search for the lowest filling of the orbitals (64 atoms, 4 k-points, spin-polarised, light settings): 3.5 min on 16 vCPUs (Intel Xeon).", "Together these used 4.0 vCPU-hours."]}}